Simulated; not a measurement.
{"formula": "Ag3CuIn4Te8", "space_group": "P-4", "property": "surface energy and band edges", "of": {"face": "(0 0 1)", "terminations": ["half a plane of AgIn, with 2 Te at 1.62 Å, AgIn at 3.26 Å, 2 Te at 4.88 Å and CuIn at 6.37 Å beneath it as cut", "half a plane of AgIn, with 2 Te at 1.62 Å, AgIn at 3.26 Å, 2 Te at 4.88 Å and CuIn at 6.37 Å beneath it as cut"]}, "method": {"name": "r²SCAN+rVV10 on a slab, with HSE06 for the band edges that are marked so", "program": "dft", "known_error": "In our tests on ten faces, ionisation energies were on average 0.4 eV off in HSE06 and 0.8 in r²SCAN, and up to 1.1 and 1.7 too low (MgO), and seven faces' affinities 0.3 and 0.4 eV off on average, and up to 0.9 and 1.2; the surface energy is untested."}, "notes": ["Those differ slightly, which adds to the error of any difference between the runs, and can by itself fail a check.", "The cut leaves half of one plane on each side, and a face that ends in a whole plane can have very different values.", "The cut breaks 4.9 Ag–Te (2.76 Å) and 4.9 In–Te (2.81 Å) bonds per nm², for the two new faces together.", "The slab's two sides end in the same planes, but their atoms may lie differently, so its energy and stress are their means, and any pair of numbers has one for each.", "The slab is bare and stoichiometric. A learned potential (PET-OMat) chose its cut and starting positions, from which r²SCAN+rVV10 relaxed it, with its middle held. A reconstruction may have been missed.", "The remaining notes are on the crystal's structure and ground state.", "The ground state's two gaps alone don't show whether spin–orbit coupling has inverted the bands.", "r²SCAN+rVV10 puts Cu's and Ag's filled d levels too high, so such a compound's gap is typically 0.6 to 1.1 eV too narrow, and can close.", "With spin–orbit coupling a gap in r²SCAN+rVV10 is usually too narrow, unless the bands are inverted, so it needn't be nearer the real one than the gap without."], "caution": "Some of these results are doubtful; see the notes after them.", "structure": {"cell": {"a": 6.39, "c": 12.734}, "sites": [["Ag", "1a", 0, 0, 0], ["Ag", "2g", 0, 0.5, 0.2578], ["Cu", "1d", 0.5, 0.5, 0.5], ["In", "1b", 0, 0, 0.5], ["In", "1c", 0.5, 0.5, 0], ["In", "2g", 0, 0.5, 0.7464], ["Te", "4h", 0.2424, 0.2506, 0.1276], ["Te", "4h", 0.2641, 0.7336, 0.3834]], "relaxed_in": "r²SCAN+rVV10", "starting_structure": "a calculated one from the Materials Project", "slab": {"atoms": 64, "thickness_A": 25.5, "surface_cell": {"a": 6.39, "b": 12.78, "gamma": 90.0}}}, "values": {"mean_surface_energy_J_per_m2": 0.56, "ionisation_energy_eV": [4.91, 4.87], "electron_affinity_eV": [4.41, 4.36], "ionisation_energy_hse06_eV": [5.16, 5.12], "electron_affinity_hse06_eV": [4.18, 4.14], "mean_tensile_surface_stress_averaged_over_directions_N_per_m": 0.9, "outer_atoms_move_out_from_slab_middle_A": [{"Ag": -2.36, "In": -0.45}, {"Ag": -2.26, "In": -0.45}]}, "ground_state": {"method": "r²SCAN+rVV10", "program": "dft", "energy_above_hull_meV_per_atom": 5, "magnetic_order": "none"}, "notes_on_the_results": {"notes": ["Relaxing forms new Te–Te bonds of 2.80 Å.", "It moves In atoms by up to 2.8 Å, so the values are of a face that has rearranged, and may no longer end as it was cut.", "The values leave out spin–orbit coupling, which takes the crystal's gap from 0.50 to 0.32 eV, and can move both band edges. If it inverts the bands, the real face may have states that cross the gap.", "Another cut of this face gives 0.62 J/m², as the mean of its two sides.", "Another cut of this face, which the learned potential puts about as low or lower, wasn't calculated to the end or failed a check."]}, "run_times": {"this_property": ["The learned potential PET-OMat, first guess at the structure, which DFT may not use (16 atoms): 9 s on 4 vCPUs (AMD EPYC).", "The learned potential PET-OMat, screening and relaxations of candidate slabs, 3 runs (at most 128 atoms): from 68 s (1 face) to 8.3 min (13 faces) on 16 vCPUs (AMD EPYC), summing to 11 min.", "r²SCAN+rVV10 single point, 34 runs: from 19 s (16 atoms, 75 k-points) to 11 min (160 atoms, 6 k-points, cell with vacuum) on 16 vCPUs (Intel Xeon), summing to 95 min.", "r²SCAN+rVV10 single point (160 atoms, 15 k-points, cell with vacuum): 21 min on 32 vCPUs (Intel Xeon).", "r²SCAN+rVV10 single point (16 atoms, 60 k-points): 99 s on 4 vCPUs (Intel Xeon).", "r²SCAN+rVV10 relaxation in a fixed cell, 12 runs (cell with vacuum): from 72 s (32 atoms, 8 k-points, 5 steps) to 13 min (160 atoms, 4 k-points, 7 steps) on 16 vCPUs (Intel Xeon), summing to 51 min.", "r²SCAN+rVV10 single point with band energies, 6 runs: from 7 s (16 atoms, 75 k-points, bands at 1 k-point) to 6.2 min (64 atoms, 15 k-points, bands at 17 k-points, cell with vacuum) on 16 vCPUs, summing to 21 min.", "r²SCAN+rVV10 single point with band energies (16 atoms, 54 k-points, bands at 1 k-point): 43 s on 4 vCPUs (Intel Xeon).", "r²SCAN+rVV10 single point with band energies (160 atoms, 6 k-points, bands at 10 k-points, cell with vacuum): 15 min on 32 vCPUs (Intel Xeon).", "HSE06 single point (16 atoms, 54 k-points): 29 s on 32 vCPUs (AMD EPYC).", "HSE06 single point (16 atoms, 54 k-points): 3.2 min on 32 vCPUs (AMD EPYC).", "HSE06 single point, 5 runs (cell with vacuum): from 2.9 min (32 atoms, 6 k-points) to 5.7 min (48 atoms, 4 k-points) on 16 vCPUs (Intel Xeon), summing to 20 min.", "Together these used 74 vCPU-hours.", "These runs were for 7 cuts of its faces together."]}}